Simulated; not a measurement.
{"what": "The passage of one Al atom through monolayer 1H-MoS₂ with no defect, at 6% biaxial tension.", "series": ["Metals through monolayer 1H-MoS₂ with no defect, at 6% biaxial tension (the metal changes)", "Al through monolayer 1H-MoS₂ with no defect, under biaxial tension (the strain changes)"], "method": "Plane-wave PAW DFT in our DFT code, with a smooth cutoff about 450 eV, Gaussian smearing of 0.01 eV, a dipole correction and a search for lower electronic states at each minimum and top. Structures, and every value that names no other method, are from r²SCAN+rVV10 on Γ alone, at its own lattice constant. The values of HSE06+rVV10, rev-vdW-DF2, RPBE are single points at those structures, and not their own minima or saddles. HSE06's rVV10 has our DFT code's own fitted damping. RPBE has no dispersion. Each value under energies includes the change that r²SCAN+rVV10 gave on a Γ-centred 3×3 k-mesh. The periodic cell is neutral, with one guest, and the sheet free-standing, with no substrate, metal film or field. Energies are static, with no zero-point or thermal terms, and with collinear spin and no spin–orbit coupling.", "search": "The learned potential PET-MAD-S 1.6 proposed the structures: it dropped the atom on up to ten spots of each face (or of one, where they're alike) and put it at 16 random places in the sheet, all within 2.5 Å of the cell's middle, and relaxed 7 ways through, of which 2 had their minima relaxed in DFT. The minima and tops given here were then relaxed in r²SCAN+rVV10, with every atom free and the cell fixed, the tops by a climbing elastic band. The atom was also dropped on any of the usual sites that those lacked in r²SCAN+rVV10 itself. The path is the lowest over all those hops, which may be joined through copies by symmetry. Hops that looked far lower than the highest weren't climbed. No path was tried on which the atom stays behind in place of one of the sheet's, so a lower route may exist.", "lab_check": "The barriers are unchecked, as we found no measured one for a metal's passage through a known opening. Against related measurements, mostly on supported sheets or bulk crystals, r²SCAN+rVV10 missed two of our marks. Taking a top under the free atom's energy plus 0.3 eV as passable, it gave 4 of 5 reported outcomes (3 of them inferred with DFT's help), but not the only one that was blocked, Au at bilayer silica. For K on graphene it gave a binding 46% (0.46 eV) stronger, and a height just over 7% lower, than those on graphite, against marks of 25% and 7%. It met our marks on 6 bond lengths in graphene's holes (1.2% off on average; 4 are EXAFS fits of N-doped carbon powders) and on adatoms' sites and magnetism (5 of 6 right, but not Co's site).", "known_errors": "The search can miss a lower path or minimum. A second one, with other random starts and twice the effort, moved 5 of 58 random cases' barriers by over 0.1 eV: one down by 0.4 eV (53%), and four up by 8 to 14%. Another learned potential led DFT to a barrier over 0.1 eV lower in 2 of 27 (by 4 to 5%), and to such a deeper minimum in 1 of 28 (by 7% of its binding). Cells about twice as large moved 10 barriers by 0.05 eV on average (1.5% of their mean, but 45% of the smallest), and their binding energies by up to 7%, though the cases that depend most on the k-mesh weren't among them. In 4 cases VASP, on the same structures, differed by up to 0.02 eV in the barrier (at most 8%) and up to 0.13 eV in the binding energy (29% of that one).", "definitions": "A minimum counts if the guest has pulled none of the sheet's atoms from its place, or else only where no other was found. A landing is the lowest such one that an atom dropped from that side relaxed into, which can lie within the sheet, or at which the proposed paths stopped at over 2.1 Å from the middle on that side, if the way from there has the same top. A barrier is the path's top over that landing, so it leaves out the energy to get away again afterwards. The binding energy is the free atom's and the empty sheet's, less that of the deepest minimum that counts, which needn't lie on the path. A height is over the sheet's middle plane, as that lies about the atom. The solid metal is fcc Al.", "empty_sheet": {"cell": "Mo27S54", "unstrained_lattice_constant_A": 3.172, "faces_are_alike": true, "widest_straight_channel_radius_to_the_nuclei_A": 1.94, "cell_moment_muB": {"r²SCAN+rVV10": 0.0, "HSE06+rVV10": 0.0, "rev-vdW-DF2": 0.0, "RPBE": 0.0}, "highest_filled_and_lowest_empty_level_from_the_upper_vacuum_eV": {"r²SCAN+rVV10": [-5.82, -5.29], "HSE06+rVV10": [-6.12, -5.25]}}, "free_atom_moment_muB": {"r²SCAN+rVV10": 1.0, "HSE06+rVV10": 1.0, "rev-vdW-DF2": 1.0, "RPBE": 1.0}, "energies": {"barrier_from_above_eV": {"r²SCAN+rVV10": 1.31, "HSE06+rVV10": 0.86, "rev-vdW-DF2": 1.75, "RPBE": 1.74}, "binding_energy_eV": {"r²SCAN+rVV10": 2.47, "HSE06+rVV10": 2.75, "rev-vdW-DF2": 2.31, "RPBE": 1.82}, "top_over_the_free_atom_eV": {"r²SCAN+rVV10": -1.15, "HSE06+rVV10": -1.89, "rev-vdW-DF2": -0.56, "RPBE": -0.08}, "deepest_minimum_over_the_solid_metal_eV": {"r²SCAN+rVV10": 1.27}, "top_over_the_solid_metal_eV": {"r²SCAN+rVV10": 2.58}}, "agreement": {"barrier_from_above": "The 4 functionals span 0.89 eV (68% of r²SCAN+rVV10's value), and agree on the sign.", "binding_energy": "The 4 functionals span 0.93 eV (38% of r²SCAN+rVV10's value), and agree on the sign.", "top_over_the_free_atom": "The 4 functionals span 1.81 eV (157% of r²SCAN+rVV10's value), and agree on the sign."}, "rates": {"about": "log₁₀ of the passages a second of an atom at the upper landing, by Arrhenius's law with an assumed, and not calculated, attempt frequency of 10¹³ per second. It leaves out getting away on the far side, and the atom's leaving by easier ways.", "at_100_C": {"r²SCAN+rVV10": -4.7, "HSE06+rVV10": 1.4, "rev-vdW-DF2": -10.6, "RPBE": -10.5, "spread_in_decades": 12.0}, "at_400_C": {"r²SCAN+rVV10": 3.2, "HSE06+rVV10": 6.6, "rev-vdW-DF2": -0.1, "RPBE": 0.0, "spread_in_decades": 6.7}}, "landing_from_above": {"height_A": 3.18, "nearest_neighbours_A": {"S": [2.59, 2.59, 2.59], "Mo": [3.19]}, "guest_hirshfeld_moment_muB": 0.01, "guest_bader_charge_e": 1.02, "largest_move_of_a_sheet_atom_A": 0.04, "cell_moment_muB": {"r²SCAN+rVV10": 1.0, "HSE06+rVV10": 1.0, "rev-vdW-DF2": 1.0, "RPBE": 1.0}, "about_the_moments": "On the finer k-mesh r²SCAN+rVV10 gives the cell 0.56 μB, so these moments, and the splitting of any levels, come partly from the coarser one.", "highest_filled_and_lowest_empty_level_from_the_upper_vacuum_eV": {"r²SCAN+rVV10": [-5.27, -5.11], "HSE06+rVV10": [-5.52, -5.06]}}, "top_of_the_path": {"height_A": 0.91, "nearest_neighbours_A": {"S": [2.14, 2.31, 2.44], "Mo": [2.52]}, "guest_hirshfeld_moment_muB": 0.06, "guest_bader_charge_e": 2.26, "sheet_bonds_opened": ["Mo–S from 2.45 to 4.65 Å", "Mo–S from 2.45 to 3.26 Å"], "sheet_bonds_made": ["Mo–S from 4.16 to 2.62 Å"], "largest_move_of_a_sheet_atom_A": 1.48, "cell_moment_muB": {"r²SCAN+rVV10": 1.0, "HSE06+rVV10": 1.0, "rev-vdW-DF2": 1.0, "RPBE": 1.0}, "highest_filled_and_lowest_empty_level_from_the_upper_vacuum_eV": {"r²SCAN+rVV10": [-5.79, -5.34], "HSE06+rVV10": [-6.15, -5.25]}, "energy_of_bending_the_sheet_alone_eV": 4.45}, "path": {"about": "From above to below, in r²SCAN+rVV10, without the finer mesh. Energies count from the landing from above, and the images' include the smearing's entropy.", "steps": [{"minimum_eV": 0.0, "height_A": 3.18, "nearest_neighbours_A": {"S": [2.59, 2.59, 2.59], "Mo": [3.19]}}, {"hop": "climbed", "top_eV": 1.43, "images_height_A": [3.18, 2.75, 2.02, 1.61, 1.21, 0.91, 0.55, 0.23, 0.0], "images_eV": [0.0, 0.78, 1.1, 1.17, 1.04, 1.43, 0.81, 0.47, 0.35], "images_cell_moment_muB": [1.0, 1.0, 1.0, 1.0, 1.0, 1.0, 1.0, 1.0, 1.0], "its_dips_relaxed": [{"minimum_eV": 1.03, "height_A": 1.18, "nearest_neighbours_A": {"S": [2.13, 2.33, 2.33, 2.35], "Mo": [2.54]}}]}, {"minimum_eV": 0.35, "height_A": 0.0, "nearest_neighbours_A": {"S": [2.25, 2.25], "Mo": [2.48, 2.73]}}, {"hop": "a copy of another by symmetry", "top_eV": 1.43, "images_height_A": [-0.0, -0.23, -0.55, -0.91, -1.21, -1.61, -2.02, -2.75, -3.18], "images_eV": [0.35, 0.47, 0.81, 1.43, 1.04, 1.17, 1.1, 0.78, 0.0], "images_cell_moment_muB": [1.0, 1.0, 1.0, 1.0, 1.0, 1.0, 1.0, 1.0, 1.0], "its_dips_relaxed": [{"minimum_eV": 1.03, "height_A": -1.18, "nearest_neighbours_A": {"S": [2.13, 2.33, 2.33, 2.35], "Mo": [2.54]}}]}, {"minimum_eV": 0.0, "height_A": -3.18, "nearest_neighbours_A": {"S": [2.59, 2.59, 2.59], "Mo": [3.19]}}], "higher_paths_tops_eV": [1.81]}, "structures": {"about": "Cartesian positions in Å, from r²SCAN+rVV10, of the guest and of 24 of the sheet's atoms about its way.", "cell": [[15.132, 8.737, 0.0], [-15.132, 8.737, 0.0], [0.0, 0.0, 17.0]], "empty": ["Mo 3.36 1.94 0.00", "Mo 0.00 1.94 0.00", "S 1.68 0.97 1.50", "S 1.68 0.97 -1.50", "S 0.00 3.88 1.50", "S 0.00 3.88 -1.50", "Mo -3.36 -3.88 0.00", "S -1.68 -4.85 1.50", "S -1.68 -4.85 -1.50", "Mo 0.00 -3.88 0.00", "S 1.68 -4.85 1.50", "S 1.68 -4.85 -1.50", "Mo -1.68 -0.97 0.00", "S 0.00 -1.94 1.50", "S 0.00 -1.94 -1.50", "Mo 1.68 -0.97 0.00", "S 3.36 -1.94 1.50", "S 3.36 -1.94 -1.50", "Mo -5.04 -0.97 0.00", "S -3.36 -1.94 1.50", "S -3.36 -1.94 -1.50", "Mo -3.36 1.94 0.00", "S -1.68 0.97 1.50", "S -1.68 0.97 -1.50"], "landing_from_above": ["Al -1.68 -0.97 3.20", "Mo 3.38 1.95 0.00", "Mo 0.03 1.95 0.01", "S 1.71 0.99 1.51", "S 1.70 0.98 -1.49", "S 0.01 3.89 1.50", "S 0.01 3.88 -1.50", "Mo -3.36 -3.91 0.01", "S -1.68 -4.89 1.51", "S -1.68 -4.87 -1.49", "Mo -0.01 -3.91 0.01", "S 1.68 -4.87 1.50", "S 1.67 -4.86 -1.50", "Mo -1.68 -0.97 0.01", "S 0.02 -1.95 1.51", "S 0.00 -1.94 -1.47", "Mo 1.70 -0.95 0.01", "S 3.38 -1.94 1.50", "S 3.36 -1.93 -1.50", "Mo -5.06 -0.95 0.01", "S -3.38 -1.95 1.51", "S -3.37 -1.94 -1.47", "Mo -3.39 1.95 0.01", "S -1.68 0.99 1.51", "S -1.68 0.98 -1.47"], "top_of_the_path": ["Al -1.10 -1.31 0.98", "Mo 3.38 1.93 0.04", "Mo 0.09 2.10 -0.05", "S 1.70 1.04 1.55", "S 1.73 0.91 -1.43", "S 0.02 3.98 1.49", "S 0.07 4.02 -1.53", "Mo -3.46 -4.05 -0.05", "S -1.73 -4.90 1.54", "S -1.60 -4.87 -1.42", "Mo 0.12 -4.01 0.19", "S 1.84 -4.99 1.59", "S 1.73 -4.86 -1.42", "Mo -2.90 -0.26 -0.45", "S 0.50 -2.23 2.04", "S -0.14 -1.89 -1.04", "Mo 1.85 -1.00 0.20", "S 3.55 -2.00 1.59", "S 3.39 -1.98 -1.42", "Mo -5.32 -1.18 -0.11", "S -3.42 -1.99 1.32", "S -3.69 -2.17 -1.72", "Mo -3.33 2.29 -0.11", "S -1.68 1.07 1.33", "S -1.65 1.38 -1.72"]}, "run_times": ["relaxation with r²SCAN+rVV10 in our DFT code (3 atoms): 6 s on 8 vCPUs (AMD EPYC).", "starting structures, relaxed by the learned potential PET-MAD-S 1.6 (81 atoms): 42 s on 4 vCPUs (AMD EPYC).", "r²SCAN+rVV10 relaxations in our DFT code, with searches for lower electronic states, 9 runs (81 to 82 atoms): 99 to 720 s each on 16 vCPUs (AMD EPYC, Intel Xeon).", "a search for resting places and paths, by the learned potential PET-MAD-S 1.6 (82 atoms): 466 s on 8 vCPUs (Intel Xeon).", "r²SCAN+rVV10 climbing elastic band in our DFT code, with a search for lower electronic states at its top, 2 runs (82 atoms): 1,786 to 2,168 s each on 16 vCPUs (AMD EPYC).", "single points in our DFT code, with searches for lower electronic states, by r²SCAN+rVV10, rev-vdW-DF2, RPBE, 4 runs (1 to 82 atoms): 148 to 1,318 s each on 16 vCPUs (AMD EPYC).", "HSE06+rVV10 single point in our DFT code, started from r²SCAN+rVV10's, with searches for lower electronic states, 4 runs (1 to 82 atoms): 21 to 60 s each on one H200.", "single points in our DFT code, with searches for lower electronic states, by r²SCAN+rVV10 (81 atoms): 370 s on 16 vCPUs (AMD EPYC).", "r²SCAN+rVV10 relaxation of the solid metal in our DFT code (1 atoms): 6 s on 8 vCPUs (AMD EPYC)."]}